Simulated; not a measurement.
{"material": "amorphous Si₀.₈Zr₀.₂O₂ on monolayer WSe₂", "family": "amorphous insulators on monolayer channels", "design": {"channel": "WSe2", "host": "Si", "guest": "Zr", "share": 0.2, "nitrogen": 0}, "what": "one periodic stack of amorphous Si₀.₈Zr₀.₂O₂ and monolayer WSe₂, with two interfaces", "formula": "W12Zr9H8O94Se24Si36", "method": "A stack is periodic, with one perfect trigonal prismatic sheet of 12 formula units between the two faces of a film of the insulator. The film was melted and quenched alone by the learned potential PET-MAD, with every mass set to 25 u, and four hydrogens on each face, which extra anions balance (two H₂O in an oxide). Restraints kept it within 21 Å, the anions apart, and each hydrogen on an anion near its face. That potential, with D3's dispersion, laid the sheet on the film and set the stack's height. Then r²SCAN+rVV10 relaxed its atoms for up to about eight steps at Γ, and r²SCAN at one other k-point lined up the sheet and the film's middle by the potentials at their atoms. The insulator's edges are medians over 6 cells of the glass alone, which PET-MAD quenched and r²SCAN relaxed. They are from PBE0 with 1/ε∞ of exact exchange, in one snapshot of PET-MAD's zero-point and 300 K vibrations. The sheet is cut from the 2H crystal, as r²SCAN+rVV10 relaxes that. Its edges are the free sheet's in HSE06, each moved as spin–orbit coupling moves r²SCAN's. The code is our DFT code, but for the crystal, the spin–orbit shifts and the glass's ε∞, which are VASP's.", "check_against_measurements": {"summary": "This method failed its check, against 20 barriers for holes by photoemission on MoS₂ and WS₂ of one or more layers. A change of insulator was 1.31 eV off (root mean square), where 0.5 was allowed and predicting no change gives 1.28. The values were 1.0 eV off, and the worst, one each of TiO₂ and ZnO, 2.5 eV. Three changes of channel on silica were 0.95 eV off, against 0.57. Six conduction edges by internal photoemission were from 0.4 eV too low to 1.4 eV too high. These figures are from before hydrogen was tethered to the anions in the melt. The channel's gap, which the barrier for electrons subtracts, is unchecked, as are the density, the permittivity and the bonds.", "properties": {}}, "caveats": ["The barriers rest on the dipoles of the film's faces, which the potential and the assumed amount of hydrogen set, and the standard errors leave that out. The potential feels no long-range field, and nothing keeps a film unpolarised. So a stack's barriers are for the film's middle, between faces whose own can differ by 2 eV. An insulator that is grown on a sheet may meet it quite differently, and its screening of the sheet's gap isn't included.", "A stack has a gap if r²SCAN gives it over 0.3 eV at its one k-point. The others are averaged in, and the mean is unsound if they are the majority.", "By our own rule, a cell is partly crystallised if its cations' strongest Bragg peak is over half a perfect crystal's. Glassy ones have 0.15 to 0.4 of it, and some lie between.", "The hybrid's gaps of these glasses can miss those of real films by about 2 eV either way. Silica's is 9.9 eV against a measured 8.9 (Afanas'ev and Stesmans, 2000).", "The quick quench leaves defects in some films, such as molecules of water, or silicon with under four anions."], "against_photoemission": "This very pair wasn't compared. In the check's SiO₂ on multilayer WSe₂, the insulator's conduction edge over the channel's valence edge is 0.41 eV below one group's measured value. This design may miss by another amount.", "this_stack": {"electron_barrier_ev": 2.145, "hole_barrier_ev": 5.073, "r2scan_gap_at_one_k_point_ev": 2.292}, "mean_of_all_stacks": {"electron_barrier_ev": 2.166, "hole_barrier_ev": 5.052, "percent_with_a_gap": 100.0}, "partly_crystallised": false, "strongest_bragg_peak_of_the_cations": 0.205, "closest_pair_across_without_hydrogen": {"atoms": "Se–O", "angstrom": 2.86}, "hydrogens_on_no_anion": 0, "oxygens_with_two_or_more_hydrogens": 0, "silicons_with_under_four_anions": 0, "quench_ps": 13.8, "structure_from_learned_potential": {"lattice_angstrom": [[11.424, 0.0, 0.0], [-5.712, 9.894, 0.0], [0.0, 0.0, 27.771]], "sites_fractional": [["W", 0.1631, 0.6735, 0.0583], ["Se", 0.8295, 0.3406, 0.999], ["Se", 0.8298, 0.3406, 0.1183], ["W", 0.3293, 0.0068, 0.0585], ["Se", 0.995, 0.6731, 0.9988], ["Se", 0.9968, 0.6733, 0.1185], ["W", 0.1637, 0.1736, 0.0588], ["Se", 0.8297, 0.8403, 0.9997], ["Se", 0.8303, 0.8406, 0.1191], ["W", 0.3295, 0.5065, 0.0588], ["Se", 0.9968, 0.1741, 0.9991], ["Se", 0.9975, 0.1744, 0.1184], ["W", 0.4961, 0.8403, 0.0584], ["Se", 0.1635, 0.5067, 0.9986], ["Se", 0.1633, 0.5075, 0.1182], ["W", 0.4954, 0.3391, 0.0597], ["Se", 0.1626, 0.0065, 0.9987], ["Se", 0.1634, 0.007, 0.1187], ["W", 0.6634, 0.673, 0.0592], ["Se", 0.3306, 0.3403, 0.999], ["Se", 0.3286, 0.3401, 0.1192], ["W", 0.8308, 0.0075, 0.059], ["Se", 0.4974, 0.6731, 0.999], ["Se", 0.4963, 0.674, 0.1185], ["W", 0.6632, 0.1741, 0.0588], ["Se", 0.33, 0.8403, 0.9984], ["Se", 0.3292, 0.84, 0.118], ["W", 0.829, 0.5065, 0.0591], ["Se", 0.4966, 0.174, 0.999], ["Se", 0.4959, 0.172, 0.1189], ["W", 0.9967, 0.8406, 0.059], ["Se", 0.6612, 0.5044, 0.0003], ["Se", 0.6632, 0.5066, 0.1194], ["W", 0.9968, 0.3409, 0.0587], ["Se", 0.6639, 0.0074, 0.999], ["Se", 0.6632, 0.0071, 0.1181], ["O", 0.5127, 0.2735, 0.7749], ["O", 0.1208, 0.8158, 0.4336], ["O", 0.4386, 0.6846, 0.2841], ["O", 0.9175, 0.8195, 0.8445], ["O", 0.3874, 0.5717, 0.4547], ["O", 0.4782, 0.8729, 0.8603], ["O", 0.5368, 0.1571, 0.2948], ["O", 0.852, 0.1586, 0.6438], ["O", 0.4321, 0.2326, 0.5895], ["O", 0.7368, 0.5232, 0.5959], ["O", 0.3874, 0.8886, 0.3006], ["Si", 0.8879, 0.3686, 0.8604], ["O", 0.2431, 0.6899, 0.2376], ["O", 0.4368, 0.3154, 0.3785], ["Si", 0.4342, 0.9671, 0.6199], ["O", 0.8593, 0.1059, 0.8086], ["Zr", 0.6667, 0.7103, 0.6103], ["O", 0.0352, 0.9065, 0.5029], ["Si", 0.459, 0.9859, 0.8297], ["Si", 0.7516, 0.4424, 0.5481], ["O", 0.3758, 0.045, 0.6532], ["Si", 0.3998, 0.4194, 0.6854], ["Si", 0.4301, 0.2051, 0.6467], ["Si", 0.5928, 0.3648, 0.7285], ["O", 0.1647, 0.5875, 0.5723], ["O", 0.0245, 0.2772, 0.2815], ["Si", 0.6007, 0.8423, 0.8492], ["O", 0.8153, 0.7851, 0.5637], ["O", 0.2236, 0.5182, 0.378], ["O", 0.4435, 0.0949, 0.8626], ["O", 0.0132, 0.4521, 0.2242], ["O", 0.1318, 0.2246, 0.3635], ["Si", 0.6272, 0.5908, 0.866], ["Si", 0.6359, 0.45, 0.457], ["Si", 0.8546, 0.7193, 0.7976], ["Zr", 0.1391, 0.6888, 0.6468], ["Si", 0.3604, 0.4381, 0.4837], ["O", 0.031, 0.5735, 0.3989], ["Si", 0.0427, 0.5001, 0.535], ["O", 0.8048, 0.3108, 0.2839], ["O", 0.9227, 0.537, 0.6674], ["Si", 0.9199, 0.3066, 0.2504], ["O", 0.6399, 0.8801, 0.7919], ["Si", 0.9027, 0.1644, 0.6993], ["Si", 0.5321, 0.6897, 0.3289], ["O", 0.7329, 0.6534, 0.9108], ["O", 0.4561, 0.0247, 0.5655], ["O", 0.9391, 0.3996, 0.805], ["O", 0.714, 0.5951, 0.8183], ["Zr", 0.1616, 0.8242, 0.7565], ["O", 0.769, 0.0751, 0.5657], ["O", 0.6396, 0.2849, 0.5432], ["O", 0.9926, 0.4918, 0.8954], ["O", 0.8228, 0.7846, 0.7519], ["O", 0.5161, 0.7131, 0.5757], ["Zr", 0.9723, 0.2075, 0.5745], ["O", 0.5297, 0.4647, 0.72], ["O", 0.6074, 0.0841, 0.8024], ["Si", 0.8674, 0.0947, 0.8666], ["Si", 0.066, 0.9151, 0.446], ["O", 0.4326, 0.0416, 0.3794], ["O", 0.0036, 0.6743, 0.2464], ["Zr", 0.3335, 0.5713, 0.5908], ["Si", 0.0754, 0.4937, 0.3625], ["O", 0.7317, 0.9523, 0.8812], ["O", 0.7322, 0.9487, 0.4087], ["Si", 0.1373, 0.191, 0.4201], ["Si", 0.9175, 0.9163, 0.5333], ["Si", 0.7286, 0.9644, 0.3509], ["Si", 0.5719, 0.4505, 0.3602], ["O", 0.5199, 0.432, 0.8731], ["O", 0.1178, 0.3163, 0.6263], ["O", 0.3357, 0.909, 0.7927], ["O", 0.6607, 0.4104, 0.3251], ["O", 0.0107, 0.7055, 0.6014], ["Si", 0.1488, 0.4001, 0.6762], ["O", 0.2823, 0.7227, 0.4336], ["Si", 0.3426, 0.6329, 0.4114], ["O", 0.1826, 0.0715, 0.4264], ["O", 0.4539, 0.5287, 0.6409], ["Si", 0.8598, 0.9716, 0.4396], ["O", 0.9752, 0.0767, 0.7029], ["Zr", 0.424, 0.1708, 0.4242], ["O", 0.0649, 0.5976, 0.4899], ["O", 0.319, 0.4478, 0.5383], ["Si", 0.1242, 0.6779, 0.4405], ["Si", 0.3909, 0.7851, 0.2614], ["Si", 0.719, 0.0212, 0.6192], ["O", 0.3985, 0.1372, 0.496], ["O", 0.266, 0.4072, 0.7111], ["O", 0.7497, 0.4391, 0.7418], ["O", 0.0041, 0.3319, 0.7084], ["O", 0.5713, 0.2837, 0.6775], ["O", 0.9961, 0.081, 0.8838], ["O", 0.662, 0.5357, 0.4074], ["O", 0.242, 0.3101, 0.4541], ["O", 0.6818, 0.8221, 0.3238], ["O", 0.9645, 0.669, 0.7829], ["O", 0.002, 0.0551, 0.564], ["O", 0.8439, 0.189, 0.21], ["O", 0.7512, 0.519, 0.4985], ["Si", 0.872, 0.6169, 0.6309], ["Si", 0.7147, 0.0423, 0.7811], ["O", 0.0848, 0.9429, 0.7621], ["O", 0.1107, 0.8364, 0.6861], ["O", 0.0828, 0.5562, 0.31], ["O", 0.5827, 0.008, 0.6398], ["O", 0.3324, 0.8086, 0.6252], ["Zr", 0.942, 0.4945, 0.7436], ["Zr", 0.9643, 0.8947, 0.7047], ["O", 0.9748, 0.3318, 0.3657], ["O", 0.3384, 0.2617, 0.6693], ["Si", 0.0042, 0.2248, 0.3369], ["O", 0.4719, 0.7187, 0.3775], ["O", 0.1332, 0.6454, 0.727], ["O", 0.6134, 0.3042, 0.4406], ["O", 0.8176, 0.9294, 0.4943], ["O", 0.7607, 0.1038, 0.728], ["O", 0.8806, 0.0717, 0.335], ["O", 0.8809, 0.2348, 0.8862], ["Si", 0.4935, 0.0262, 0.3291], ["O", 0.0326, 0.3545, 0.526], ["O", 0.6309, 0.0218, 0.3377], ["O", 0.6458, 0.3551, 0.2306], ["O", 0.8241, 0.7125, 0.6588], ["O", 0.496, 0.4267, 0.4824], ["Si", 0.4792, 0.169, 0.5457], ["O", 0.7271, 0.8905, 0.6385], ["O", 0.2117, 0.5528, 0.6575], ["O", 0.5358, 0.5511, 0.3304], ["O", 0.7371, 0.3484, 0.8632], ["O", 0.9294, 0.8867, 0.4178], ["O", 0.9846, 0.1287, 0.4404], ["O", 0.5598, 0.6875, 0.8588], ["Zr", 0.5533, 0.2892, 0.8435], ["O", 0.5001, 0.8797, 0.2204], ["Si", 0.0867, 0.5951, 0.2542], ["Si", 0.6613, 0.3088, 0.2847], ["O", 0.8949, 0.4528, 0.5581], ["H", 0.7562, 0.1156, 0.2189], ["H", 0.9755, 0.6756, 0.2138], ["H", 0.5643, 0.3567, 0.2236], ["H", 0.5228, 0.8309, 0.1974], ["H", 0.0754, 0.1631, 0.8935], ["H", 0.8162, 0.7323, 0.9002], ["H", 0.0211, 0.5813, 0.8839], ["H", 0.9807, 0.9142, 0.8393]]}, "structure_after_r2scan": {"lattice_angstrom": [[11.424, 0.0, 0.0], [-5.712, 9.894, 0.0], [0.0, 0.0, 27.771]], "sites_fractional": [["W", 0.1607, 0.6811, 0.0573], ["Se", 0.8262, 0.3479, 0.9978], ["Se", 0.827, 0.3481, 0.1181], ["W", 0.3267, 0.0139, 0.0574], ["Se", 0.9921, 0.6804, 0.9977], ["Se", 0.9941, 0.6813, 0.1177], ["W", 0.1606, 0.1811, 0.0576], ["Se", 0.8267, 0.8482, 0.9978], ["Se", 0.8273, 0.8484, 0.118], ["W", 0.3268, 0.5145, 0.0577], ["Se", 0.994, 0.1821, 0.9977], ["Se", 0.9948, 0.1817, 0.1177], ["W", 0.4932, 0.848, 0.0573], ["Se", 0.1607, 0.5142, 0.9973], ["Se", 0.1607, 0.5151, 0.1177], ["W", 0.4923, 0.3464, 0.0588], ["Se", 0.1599, 0.0142, 0.9973], ["Se", 0.1605, 0.0145, 0.1177], ["W", 0.6607, 0.681, 0.0579], ["Se", 0.3276, 0.3479, 0.9978], ["Se", 0.3254, 0.3476, 0.1183], ["W", 0.8275, 0.0149, 0.0577], ["Se", 0.4943, 0.6809, 0.9974], ["Se", 0.4936, 0.6816, 0.1176], ["W", 0.6602, 0.1818, 0.058], ["Se", 0.3268, 0.8477, 0.9969], ["Se", 0.3263, 0.8474, 0.1174], ["W", 0.8259, 0.5135, 0.0582], ["Se", 0.4938, 0.182, 0.9977], ["Se", 0.4925, 0.1791, 0.1184], ["W", 0.9934, 0.8482, 0.0577], ["Se", 0.6575, 0.5109, 0.999], ["Se", 0.6599, 0.5144, 0.1186], ["W", 0.9937, 0.3485, 0.0577], ["Se", 0.6605, 0.0156, 0.9975], ["Se", 0.6605, 0.0146, 0.1172], ["O", 0.514, 0.2718, 0.775], ["O", 0.1282, 0.8171, 0.4349], ["O", 0.4386, 0.6827, 0.2834], ["O", 0.914, 0.8241, 0.8417], ["O", 0.4012, 0.5709, 0.4533], ["O", 0.4793, 0.8726, 0.8588], ["O", 0.5402, 0.1559, 0.2957], ["O", 0.853, 0.1577, 0.6432], ["O", 0.4331, 0.2252, 0.5893], ["O", 0.7356, 0.5146, 0.5961], ["O", 0.39, 0.8868, 0.3005], ["Si", 0.887, 0.3709, 0.8604], ["O", 0.2427, 0.6897, 0.2373], ["O", 0.4344, 0.3133, 0.3805], ["Si", 0.4364, 0.9599, 0.6194], ["O", 0.8628, 0.1073, 0.8076], ["Zr", 0.6707, 0.7083, 0.6109], ["O", 0.0395, 0.9055, 0.5039], ["Si", 0.4616, 0.9868, 0.8289], ["Si", 0.7513, 0.4349, 0.5481], ["O", 0.3786, 0.0381, 0.6529], ["Si", 0.3989, 0.4133, 0.6841], ["Si", 0.4313, 0.1984, 0.6466], ["Si", 0.5929, 0.3614, 0.7284], ["O", 0.163, 0.5831, 0.5728], ["O", 0.022, 0.2723, 0.2825], ["Si", 0.6037, 0.8442, 0.849], ["O", 0.8189, 0.7805, 0.5641], ["O", 0.2244, 0.5113, 0.3817], ["O", 0.4439, 0.0935, 0.8621], ["O", 0.0151, 0.4494, 0.2258], ["O", 0.1325, 0.2227, 0.3645], ["Si", 0.6302, 0.5924, 0.8654], ["Si", 0.6345, 0.4442, 0.4577], ["Si", 0.853, 0.7208, 0.7958], ["Zr", 0.1385, 0.6869, 0.647], ["Si", 0.3633, 0.4372, 0.4843], ["O", 0.0362, 0.5744, 0.3993], ["Si", 0.043, 0.4961, 0.5348], ["O", 0.8071, 0.3122, 0.2858], ["O", 0.925, 0.5317, 0.6666], ["Si", 0.9186, 0.3037, 0.2512], ["O", 0.6438, 0.88, 0.7916], ["Si", 0.9041, 0.1637, 0.6988], ["Si", 0.5302, 0.6884, 0.3287], ["O", 0.7396, 0.6508, 0.909], ["O", 0.4587, 0.0183, 0.5652], ["O", 0.9362, 0.3966, 0.8044], ["O", 0.7126, 0.5967, 0.8162], ["Zr", 0.1635, 0.8242, 0.7563], ["O", 0.7707, 0.0716, 0.5654], ["O", 0.64, 0.2775, 0.5428], ["O", 0.9917, 0.4988, 0.8931], ["O", 0.8234, 0.7846, 0.7489], ["O", 0.5228, 0.719, 0.5778], ["Zr", 0.9734, 0.2055, 0.5739], ["O", 0.529, 0.4598, 0.7184], ["O", 0.6098, 0.0838, 0.8014], ["Si", 0.8709, 0.0981, 0.8659], ["Si", 0.0707, 0.9147, 0.4469], ["O", 0.4307, 0.0372, 0.3791], ["O", 0.0012, 0.6667, 0.2531], ["Zr", 0.338, 0.578, 0.5917], ["Si", 0.0794, 0.491, 0.3639], ["O", 0.7341, 0.9568, 0.8804], ["O", 0.7324, 0.9415, 0.41], ["Si", 0.1386, 0.1907, 0.4211], ["Si", 0.9207, 0.9135, 0.5342], ["Si", 0.7287, 0.9607, 0.3522], ["Si", 0.5691, 0.4484, 0.3613], ["O", 0.5207, 0.4343, 0.8725], ["O", 0.1172, 0.3143, 0.6258], ["O", 0.3393, 0.9122, 0.7908], ["O", 0.6575, 0.4077, 0.3265], ["O", 0.009, 0.6996, 0.601], ["Si", 0.149, 0.3976, 0.6759], ["O", 0.2847, 0.7164, 0.4373], ["Si", 0.3462, 0.6304, 0.4125], ["O", 0.1851, 0.072, 0.4277], ["O", 0.4512, 0.523, 0.6396], ["Si", 0.8616, 0.9675, 0.4404], ["O", 0.979, 0.0783, 0.7018], ["Zr", 0.4243, 0.1665, 0.4241], ["O", 0.0623, 0.5958, 0.4907], ["O", 0.3237, 0.4559, 0.5383], ["Si", 0.1273, 0.6764, 0.4416], ["Si", 0.3914, 0.7838, 0.2603], ["Si", 0.7227, 0.0173, 0.6191], ["O", 0.3979, 0.1298, 0.496], ["O", 0.2657, 0.4014, 0.7099], ["O", 0.7505, 0.4404, 0.7404], ["O", 0.0048, 0.3308, 0.7079], ["O", 0.5713, 0.2774, 0.6779], ["O", 0.0001, 0.0845, 0.8817], ["O", 0.6589, 0.532, 0.4089], ["O", 0.2403, 0.3095, 0.4561], ["O", 0.6813, 0.8193, 0.3244], ["O", 0.9636, 0.6707, 0.7814], ["O", 0.0029, 0.0515, 0.5655], ["O", 0.8427, 0.1859, 0.2115], ["O", 0.7504, 0.513, 0.4991], ["Si", 0.871, 0.6094, 0.6308], ["Si", 0.7174, 0.0418, 0.7807], ["O", 0.0856, 0.9423, 0.7598], ["O", 0.1123, 0.8341, 0.6849], ["O", 0.0957, 0.5541, 0.3113], ["O", 0.5836, 0.9978, 0.6397], ["O", 0.3343, 0.8005, 0.6238], ["Zr", 0.9422, 0.4944, 0.7445], ["Zr", 0.966, 0.8946, 0.7027], ["O", 0.9757, 0.3295, 0.3672], ["O", 0.3386, 0.2553, 0.6682], ["Si", 0.0037, 0.222, 0.3378], ["O", 0.4692, 0.72, 0.3767], ["O", 0.1331, 0.645, 0.7265], ["O", 0.6137, 0.2997, 0.4404], ["O", 0.8202, 0.9249, 0.4952], ["O", 0.7618, 0.1012, 0.727], ["O", 0.8817, 0.0683, 0.3376], ["O", 0.8829, 0.2377, 0.8849], ["Si", 0.4952, 0.0237, 0.3291], ["O", 0.0353, 0.352, 0.5246], ["O", 0.632, 0.0199, 0.34], ["O", 0.6497, 0.3563, 0.2318], ["O", 0.8234, 0.7049, 0.6586], ["O", 0.4941, 0.4169, 0.4843], ["Si", 0.4798, 0.1619, 0.5454], ["O", 0.7385, 0.8912, 0.6389], ["O", 0.2133, 0.5514, 0.658], ["O", 0.5318, 0.5486, 0.332], ["O", 0.736, 0.3504, 0.8626], ["O", 0.9335, 0.8844, 0.4188], ["O", 0.9855, 0.1252, 0.4416], ["O", 0.5646, 0.6907, 0.8596], ["Zr", 0.5507, 0.2887, 0.8445], ["O", 0.5003, 0.8797, 0.22], ["Si", 0.089, 0.5916, 0.2557], ["Si", 0.6629, 0.3088, 0.2857], ["O", 0.8943, 0.4446, 0.5583], ["H", 0.7472, 0.1243, 0.2143], ["H", 0.9734, 0.6811, 0.222], ["H", 0.5765, 0.3722, 0.2247], ["H", 0.5186, 0.8349, 0.1941], ["H", 0.0731, 0.1591, 0.8983], ["H", 0.8156, 0.7389, 0.9011], ["H", 0.9644, 0.5631, 0.902], ["H", 0.9817, 0.9175, 0.8367]]}, "definitions": "The barrier for holes is the channel's valence edge less the insulator's, and that for electrons is the insulator's conduction edge less the channel's. By our own rule, the glass's valence edge passes over one filled level for every 20 anions, which in oxides usually puts it 0.2 to 0.7 eV under the highest, and with nitrogen can put it further. Its conduction edge passes over up to as many empty levels that are spread over fewer than ten atoms.", "run_times": ["r²SCAN and HSE06 on the channel in our DFT code, 2 runs (3 to 12 atoms): 24 to 45 s each on 16 vCPUs (AMD EPYC, Intel Xeon).", "melt, quench and vibrations of the glass with PET-MAD, 6 runs (105 atoms): 2,096 to 2,919 s each on 4 vCPUs (AMD EPYC).", "r²SCAN relaxation of the glass in our DFT code, 6 runs (105 atoms): 147 to 298 s each on 16 vCPUs (AMD EPYC, Intel Xeon).", "levels of the glass in our DFT code, once with HSE06 and twice with dielectric-dependent PBE0, 6 runs (105 atoms): 172 to 448 s each on 16 vCPUs (AMD EPYC, Intel Xeon).", "melt and quench of the film with PET-MAD, 16 runs (147 atoms): 1,331 to 2,833 s each on 4 vCPUs (AMD EPYC, Intel Xeon).", "relaxation of the sheet on the film with PET-MAD and D3, 16 runs (183 atoms): 484 to 774 s each on 4 vCPUs (AMD EPYC).", "r²SCAN+rVV10 relaxation of the stack in our DFT code, 16 runs (183 atoms): 76 to 252 s each on 16 vCPUs (AMD EPYC, Intel Xeon)."]}